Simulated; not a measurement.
{"formula": "CsMnBr3", "space_group": "P6_3/mmc", "property": "the elastic constants, and the bulk, shear and Young's moduli", "method": {"name": "small strains, starting from the crystal as relaxed in SCAN", "program": "VASP 6.6.1", "run_in": "SCAN", "as_run": ["VASP strained the relaxed crystal, in SCAN."], "in_general": "The cell is strained slightly along each independent direction, its atoms are relaxed, and the elastic constants are read from the stresses, in the ground state's own method and magnetic order. The moduli are Hill's means for a dense polycrystal at 0 K. They say how a perfect crystal gives at first, and nothing of when it yields or breaks. Our DFT code, VASP or ABINIT gives the forces and stresses, and our own scripts fit the constants to them. Outside our DFT code they also relax the atoms, and they correct VASP's stress for its cutoff."}, "notes": ["VASP strained the relaxed crystal, in SCAN."], "caution": "Some of these results are doubtful; see the notes after them.", "structure": {"cell": {"a": 7.642, "c": 6.438}, "sites": [["Cs", "2c", "1/3", "2/3", 0.25], ["Mn", "2a", 0, 0, 0], ["Br", "6h", 0.8385, 0.677, 0.25]], "relaxed_in": "SCAN", "starting_structure": "a measured one from the Crystallography Open Database"}, "values": {"bulk_modulus_in_GPa": 16, "shear_modulus_in_GPa": 7, "Young's_modulus_in_GPa": 18}, "notes_on_the_results": {"notes": ["Elastic constants in GPa (atoms relaxed under strains of about 1%, x along a and y in the plane of a and b): C₁₁ = 29.7, C₁₂ = 10.3, C₁₃ = 5.7, C₃₃ = 42.1, C₄₄ = 3.1.", "A polycrystal, by Hill's mean: bulk modulus 16.1 GPa, shear modulus 7.0 GPa, Young's modulus 18.3 GPa, Poisson's ratio 0.31. The crystal is so anisotropic that the mean is only a rough guide, since Reuss's and Voigt's bounds put the shear modulus between 5.5 and 8.5 GPa."]}, "run_times": {"this_calculation": ["The learned potential PET-OMat, finite-difference Hessian to precondition DFT's relaxation, 5 runs (10 atoms): 10 to 12 s each on 4 vCPUs (AMD EPYC), summing to 55 s.", "VASP, SCAN relaxation in a fixed cell for the elastic constants, 5 runs (10 atoms, 80 k-points, spin-polarised): from 8.7 min (2 steps) to 20 min (3 steps) on 16 vCPUs, summing to 74 min.", "Together these used 20 vCPU-hours."]}}